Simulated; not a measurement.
{"formula": "VWO4", "space_group": "P-1", "property": "magnetic ground state among collinear orders", "method": {"name": "r²SCAN+U (U = 1 eV on V and 3 eV on W)", "program": "dft", "known_error": "On oxides and halides with a U in our tests, it told rightly whether a magnet has a net moment or is an antiferromagnet in 158 of 184, missed measured ordered moments by 0.3 μB on average, and gave an order to 10 of 11 that really have none. Its competing phases and elements may have used one too. Put on one zero, their energies agreed within 0.13 meV per atom in nine of ten, but about one magnetic run in fifty ended in another state."}, "notes": ["The moments are spins alone, and a site's is that within a sphere whose radius is about 0.4 of its atom's shortest bond. That holds only a third to three quarters of a 4d or 5d ion's spin.", "A label such as O2 counts that element's sites, in the structure's order.", "The values with spin–orbit coupling rest on a further run, with no atom moved and the spins started along c. All the others leave it out.", "The gap in r²SCAN+U may be too narrow, but a U on Mo or W can also open a gap in a crystal that is really a metal.", "The magnetic orders were compared without spin–orbit coupling, which is strong on W, and can change which is lowest."], "caution": "Some of these results are doubtful; see the notes after them.", "structure": {"cell": {"a": 4.61, "b": 5.147, "c": 5.496, "alpha": 88.43, "beta": 90.14, "gamma": 89.74}, "sites": [["V", "2i", -0.0075, 0.2546, 0.1525], ["W", "2i", 0.4984, 0.7566, 0.3334], ["O", "2i", 0.2255, 0.5899, 0.1257], ["O", "2i", 0.2298, 0.0967, 0.8717], ["O", "2i", 0.2743, 0.0787, 0.3769], ["O", "2i", 0.2853, 0.5924, 0.621]], "relaxed_in": "r²SCAN+U (U = 1 eV on V and 3 eV on W)", "starting_structure": "a calculated one from the Open Quantum Materials Database"}, "values": {"magnetic_order": "antiferromagnetic", "kind_of_order_is_decided_in_this_method": true, "net_moment_μB_per_formula_unit": 0.0, "site_moments_μB": {"V": [1.53, -1.53], "W": [0.41, -0.41], "O2": [0.03, -0.03], "O4": [0.04, -0.04]}, "with_spin_orbit": {"sizes_of_spin_moments_μB": {"V": 1.53, "W": 0.4}}, "without_it_on_the_same_k_points": {"sizes_of_spin_moments_μB": {"V": 1.53, "W": 0.41}}, "list_of_orders": [{"order": "the ground state's order (spins opposed in all of the V–V pairs at 3.04 Å, none at 3.13 Å, none of the V–W pairs at 3.56 Å, none at 3.59 Å, all at 3.60 Å, 1/3 at 3.64 Å and none of the W–W pairs at 4.40 Å)", "energy_meV_per_magnetic_atom": -1.0}, {"order": "parallel spins", "energy_meV_per_magnetic_atom": 0}, {"order": "spins opposed in all of the V–V pairs at 3.04 Å, none at 3.13 Å, all of the V–W pairs at 3.56 Å, none at 3.59 Å, none at 3.60 Å, 2/3 at 3.64 Å and all of the W–W pairs at 4.40 Å", "energy_meV_per_magnetic_atom": 4.8}, {"order": "V opposed to W (spins opposed in none of the V–V pairs at 3.04 Å, none at 3.13 Å, all of the V–W pairs at 3.56 Å, all at 3.59 Å, all at 3.60 Å, all at 3.64 Å and none of the W–W pairs at 4.40 Å)", "energy_meV_per_magnetic_atom": 38}]}, "ground_state": {"method": "r²SCAN+U", "program": "dft", "energy_above_hull_meV_per_atom": 35}, "notes_on_the_results": {"notes": ["By their coarse meshes of k-points, the list's energies can be several meV off.", "The crystal lies 35 meV per atom above another structure of this formula, one built by analogy with a form of CrWO₄, in space group Cmmm.", "Spins are opposed in all of the V–V pairs at 2.99 Å and in none of the W–W pairs at 3.14 Å. The spins form (010) layers 2.6 Å apart, two up and two down.", "This is the lowest state found from 27 collinear starts. The list's distances and energies, per V or W atom, are from rougher runs with fewer k-points, on the structure relaxed from parallel spins. With the two compared states relaxed and with the full k-points, this state lies 4.8 meV per V or W atom below parallel spins. The list leaves out further states, from +5.8 up.", "The electrons with a U may settle in several states, and this is the lowest that a search found in this cell.", "A U works against bonds between atoms of Mo or W, and favours moments in their place: in our tests with r²SCAN, it removed the pairs of MoO₂'s measured structure, and took the real La₂Mo₂O₇ from 9 to 67 meV per atom above the hull. Here such atoms have moments and lie near enough to bond, so those moments, the structure and any gap may be false, and the crystal may seem more stable than it is."]}}